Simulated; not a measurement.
{"formula": "CdBr2", "space_group": "P6_3mc", "property": "Bader charges", "method": {"name": "r²SCAN+rVV10, with Bader's analysis of the density", "program": "our DFT code", "known_error": "In our tests on over 100 crystals, our DFT code's and VASP's mean charges of an element differed by 0.01 e in the median, and by about 0.3 e at most, in perchlorates, where our DFT code's match a calculation with all the electrons."}, "notes": ["A Bader charge is not an oxidation state: in a salt it's usually smaller, and in an alloy it also counts how the atoms share the space.", "Our own script averages the atoms' charges, and gives any maximum of the density on a bond between two like atoms of a non-metal or metalloid to those atoms.", "The remaining notes are on the crystal's structure and ground state.", "The gap of a halide in r²SCAN+rVV10 is typically 25 to 35% too narrow, by our tests."], "structure": {"cell": {"a": 3.98, "c": 12.567}, "sites": [["Cd", "2b", "1/3", "2/3", 0], ["Br", "2a", 0, 0, 0.1246], ["Br", "2b", "1/3", "2/3", 0.3753]], "relaxed_in": "r²SCAN+rVV10", "starting_structure": "a calculated one from the Materials Project"}, "values": {"mean_charges_e": {"Cd": 1.08, "Br": -0.54}, "mean_basin_volumes_Å3": {"Cd": 16.8, "Br": 34.5}}, "ground_state": {"method": "r²SCAN+rVV10", "program": "our DFT code", "energy_above_hull_meV_per_atom": 0, "magnetic_order": "none"}, "run_times": {"this_property": ["Our DFT code, r²SCAN+rVV10 single point with Bader charges (6 atoms, 300 k-points): 12 s on 4 vCPUs (AMD EPYC)."]}}